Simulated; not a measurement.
{"formula": "KBa4B3N6", "space_group": "Im-3m", "property": "spin–orbit splittings at the band edges", "method": {"name": "r²SCAN with spin–orbit coupling", "program": "dft", "known_error": "In our tests on 11 semiconductors with no atom heavier than tellurium, r²SCAN's split-off energies were typically 5% under the measured ones (in Carrier and Wei, arXiv:cond-mat/0403409), while its gaps are usually too narrow, and its spin splittings have had only one test against measurement (Sakano et al., arXiv:1205.3005)."}, "notes": ["The bands, and so the gap, were made self-consistent with spin–orbit coupling, with no atom moved.", "The crystal has an inversion, which with time reversal keeps every level twofold, so no band's spins are split.", "The remaining notes are on the crystal's structure and ground state.", "The gap in r²SCAN is typically 20 to 30% too narrow, by our tests."], "structure": {"cell": {"a": 8.049}, "sites": [["K", "2a", 0, 0, 0], ["Ba", "8c", 0.25, 0.25, 0.25], ["B", "6b", 0, 0.5, 0.5], ["N", "12e", 0.333, 0, 0]], "relaxed_in": "r²SCAN", "starting_structure": "a calculated one, made by putting other elements into a structure from the Materials Project or the Crystallography Open Database and relaxing it with the learned potential PET-OMat"}, "values": {"r²SCAN_gap_without_the_coupling_eV": 2.48, "r²SCAN_gap_with_the_coupling_eV": 2.44, "valence_top_at": "H", "conduction_bottom_at": "Γ", "valence_spin_splitting_meV": 0, "valence_spin_splitting_coefficient_α_eV_Å": 0, "conduction_spin_splitting_meV": 0, "conduction_spin_splitting_coefficient_α_eV_Å": 0}, "ground_state": {"method": "r²SCAN", "program": "dft", "energy_above_hull_meV_per_atom": 0, "magnetic_order": "none"}, "notes_on_the_results": {"notes": ["Without the coupling, the valence edge at H is a threefold level. With it, the second pair of levels there lies under 1 meV lower than the first, and the third 34 meV lower. The closest fit to one threefold level has a split-off energy of 34 meV. That doesn't count as a value, since without the coupling another level lies only 31 meV beyond it, and may be among those pairs.", "Without the coupling, the conduction edge isn't a threefold level that lies clear of the other bands, so it gets no split-off energy."]}, "run_times": {"this_property": ["r²SCAN+SOC single point with band energies (14 atoms, 32 k-points, with a search for the band edges over many further k-points): 8 s on 16 vCPUs (Intel Xeon)."]}}